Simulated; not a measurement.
{"formula": "Hf2GaGe", "space_group": "P2_1/m", "property": "relaxed structure and formation energy", "method": {"name": "r²SCAN", "program": "dft", "known_error": "On alloys and other crystals with few anions or none in our tests, it missed measured formation enthalpies by 0.05 eV per atom and volumes by 1.5% on average. Its competing phases and elements may have used any of our builds. Put on one zero, their energies agreed within 0.13 meV per atom in nine of ten, but about one magnetic run in fifty ended in another state."}, "notes": ["A learned potential took the relaxation's first steps, and DFT finished it. No distortion of lower symmetry was looked for, except any that an order of spins or orbitals brings, so the crystal may be unstable against one.", "The values with spin–orbit coupling rest on a further run, with no atom moved. All the others leave it out.", "The hull is built from a list of measured and predicted phases of these elements, in the same method. Most of those were relaxed by a learned potential and then loosely by DFT, which in a few left the potential's cell as it was.", "In our tests the cohesive energies of 22 transition metals missed by 0.4 eV per atom on average, and a compound carries its elements' errors in proportion.", "The states at the Fermi level are averaged over about 0.1 eV.", "A label such as Hf1 counts that element's sites, in the structure's order.", "The formation energy is relative to hcp Hf, α-Ga and diamond Ge.", "Our list of phases has no other structure of this formula, so none was compared."], "structure": {"cell": {"a": 5.361, "b": 3.798, "c": 7.617, "beta": 110.17}, "sites": [["Hf", "2e", 0.2099, 0.25, 0.427], ["Hf", "2e", 0.7164, 0.25, 0.93], ["Ga", "2e", 0.6179, 0.25, 0.2932], ["Ge", "2e", 0.1255, 0.25, 0.7931]], "relaxed_in": "r²SCAN", "before_relaxation": {"source": "a calculated one from the Alexandria database", "space_group": "P2_1/m", "cell": {"a": 5.388, "b": 3.832, "c": 7.652, "beta": 110.33}, "sites": [["Hf", "2e", 0.2087, 0.25, 0.4269], ["Hf", "2e", 0.7168, 0.25, 0.9304], ["Ga", "2e", 0.6164, 0.25, 0.2939], ["Ge", "2e", 0.1251, 0.25, 0.7936]]}}, "values": {"formation_energy_eV_per_atom": -0.696, "energy_above_hull_meV_per_atom": 0, "cohesive_energy_eV_per_atom": 5.56, "band_gap_eV": 0.0, "states_at_fermi_level_per_eV_per_atom": 0.35, "unenhanced_sommerfeld_coefficient_mJ_per_K2_per_mol_of_atoms": 0.83, "density_g_per_cm3": 11.39, "volume_Å3_per_atom": 18.2, "magnetic_order": "none", "formation_energy_with_spin_orbit_eV_per_atom": -0.697, "band_gap_with_spin_orbit_eV": 0.0, "states_at_fermi_level_with_spin_orbit_per_eV_per_atom": 0.36, "dimensions_of_bonding": 3, "is_polar": false, "nearest_neighbours_Å": {"Ga–Ge": 2.56, "Hf–Ga": 2.71, "Hf–Ge": 2.73}, "neighbours": {"Hf1": "4 Ga (1 at 2.71, 2 at 2.77 and 1 at 2.98 Å), 3 Ge (2 at 2.75 and 1 at 2.97 Å) and 6 Hf (2 at 3.41, 2 at 3.45 and 2 at 3.48 Å)", "Hf2": "4 Ge (1 at 2.73, 2 at 2.75 and 1 at 2.97 Å), 3 Ga (2 at 2.76 and 1 at 2.99 Å) and 6 Hf (2 at 3.43, 2 at 3.44 and 2 at 3.45 Å)", "Ga": "2 Ge at 2.56 Å and 7 Hf at 2.71 to 2.99 Å", "Ge": "2 Ga at 2.56 Å and 7 Hf (1 at 2.73, 4 at 2.75 and 2 at 2.97 Å)"}, "shortest_distances_of_other_pairs_Å": {"Ga–Ga": 3.8, "Ge–Ge": 3.8}, "lowest_mixture_of_other_formulas": [{"formula": "Hf5Ge4", "space_group": "Pnma", "share_of_atoms": 0.562, "formation_energy_eV_per_atom": -0.763, "structure_is_from": "the Materials Project"}, {"formula": "Hf2Ga3", "space_group": "Fdd2", "share_of_atoms": 0.312, "formation_energy_eV_per_atom": -0.561, "structure_is_from": "the Materials Project"}, {"formula": "HfGa", "space_group": "I4_1/amd", "share_of_atoms": 0.125, "formation_energy_eV_per_atom": -0.604, "structure_is_by_analogy": true}], "energy_above_that_mixture_meV_per_atom": -16}, "notes_on_the_results": {"notes": ["The HfGa in the mixture lies 29 meV per atom below a measured form, which is in space group Pbcm (COD 1522450).", "The relaxed crystal is itself among the listed phases, one from Alexandria.", "No lower state came from starting with parallel spins."]}, "run_times": {"relaxation_and_ground_state": ["The learned potential PET-MAD, first guess at the structure, which DFT may not use (8 atoms): 18 s on 4 vCPUs (Intel Xeon).", "r²SCAN single point, 4 runs (8 atoms): from 13 s (240 k-points, light settings) to 27 s (240 k-points, spin-polarised, light settings) on 4 vCPUs (AMD EPYC), summing to 79 s.", "r²SCAN single point (8 atoms, 630 k-points): 10 s on 16 vCPUs (AMD EPYC).", "r²SCAN relaxation, 2 runs (8 atoms): 15 s (270 k-points, 6 steps) and 16 s (630 k-points, 4 steps) on 16 vCPUs (AMD EPYC).", "r²SCAN single point with band energies (8 atoms, 288 k-points, bands at 416 k-points): 15 s on 16 vCPUs (AMD EPYC).", "r²SCAN single point with density of states (8 atoms, 150 k-points, 1,200-point k-mesh for the density of states): 12 s on 16 vCPUs (AMD EPYC).", "r²SCAN+SOC single point with density of states (8 atoms, 150 k-points, 1,200-point k-mesh for the density of states): 46 s on 16 vCPUs (AMD EPYC).", "Together these used 37 vCPU-minutes."]}}